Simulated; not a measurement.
{"formula": "CaMnSb2", "space_group": "P4/nmm", "property": "Bader charges", "method": {"name": "r²SCAN+rVV10, with Bader's analysis of the density", "program": "our DFT code", "known_error": "In our tests on over 100 crystals, our DFT code's and VASP's mean charges of an element differed by 0.01 e in the median, and by about 0.3 e at most, in perchlorates, where our DFT code's match a calculation with all the electrons."}, "notes": ["Sites are numbered by element in the order of the structure's list, and are given only where an element's atoms differ by 0.05 e or more.", "A Bader charge is not an oxidation state: in a salt it's usually smaller, and in an alloy it also counts how the atoms share the space.", "Our own script averages the atoms' charges, and gives any maximum of the density on a bond between two like atoms of a non-metal or metalloid to those atoms.", "Electrons between the atoms, as in an electride, count as an atom's unless the density has a maximum there.", "The values leave out spin–orbit coupling.", "The remaining notes are on the crystal's structure and ground state.", "r²SCAN+rVV10 can give a metal moments that are too large, or that the real one lacks, and can choose the wrong order."], "values": {"mean_charges_e": {"Ca": 1.41, "Mn": 0.59, "Sb": -1.0}, "charges_of_unlike_sites_e": {"Sb1": -0.63, "Sb2": -1.36}, "mean_basin_volumes_Å3": {"Ca": 14.8, "Mn": 15.8, "Sb": 35.9}}, "structure": {"origin_choice": 2, "cell": {"a": 4.317, "c": 10.989}, "sites": [["Ca", "2c", 0.25, 0.25, 0.2741], ["Mn", "2a", 0.75, 0.25, 0], ["Sb", "2b", 0.75, 0.25, 0.5], ["Sb", "2c", 0.25, 0.25, 0.8457]], "relaxed_in": "r²SCAN+rVV10", "starting_structure": "a calculated one from the Materials Project"}, "ground_state": {"method": "r²SCAN+rVV10", "program": "our DFT code", "energy_above_hull_meV_per_atom": 0, "magnetic_order": "antiferromagnetic"}, "run_times": {"this_property": ["Our DFT code, r²SCAN+rVV10 single point with Bader charges (8 atoms, 432 k-points, spin-polarised): 20 s on 16 vCPUs (AMD EPYC)."]}}